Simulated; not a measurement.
{"formula": "HfFeIr4Zn2", "space_group": "P4/mmm", "property": "Bader charges", "method": {"name": "r²SCAN, with Bader's analysis of the density", "program": "our DFT code", "known_error": "In our tests on over 100 crystals, our DFT code's and VASP's mean charges of an element differed by 0.01 e in the median, and by about 0.3 e at most, in perchlorates, where our DFT code's match a calculation with all the electrons."}, "notes": ["Sites are numbered by element in the order of the structure's list, and are given only where an element's atoms differ by 0.05 e or more.", "A Bader charge is not an oxidation state: in a salt it's usually smaller, and in an alloy it also counts how the atoms share the space.", "Our own script averages the atoms' charges, and gives any maximum of the density on a bond between two like atoms of a non-metal or metalloid to those atoms.", "Electrons between the atoms, as in an electride, count as an atom's unless the density has a maximum there.", "The values leave out spin–orbit coupling.", "The remaining notes are on the crystal's structure and ground state.", "r²SCAN puts the magnetic metals Cr, Fe and Co too low in energy beside many of their compounds, so one that has been made can seem unstable, most of all where that element is among its competing phases.", "r²SCAN can give a metal moments that are too large, or that the real one lacks, and can choose the wrong order."], "structure": {"cell": {"a": 4.323, "c": 6.172}, "sites": [["Hf", "1a", 0, 0, 0], ["Fe", "1d", 0.5, 0.5, 0.5], ["Ir", "4i", 0, 0.5, 0.2637], ["Zn", "1b", 0, 0, 0.5], ["Zn", "1c", 0.5, 0.5, 0]], "relaxed_in": "r²SCAN", "starting_structure": "a calculated one from the Open Quantum Materials Database"}, "values": {"mean_charges_e": {"Hf": 1.84, "Fe": 0.87, "Ir": -0.94, "Zn": 0.53}, "charges_of_unlike_sites_e": {"Zn1": 0.57, "Zn2": 0.5}, "mean_basin_volumes_Å3": {"Hf": 11.1, "Fe": 9.4, "Ir": 18.7, "Zn": 10.1}}, "ground_state": {"method": "r²SCAN", "program": "our DFT code", "energy_above_hull_meV_per_atom": 22, "magnetic_order": "ferromagnetic"}, "run_times": {"this_property": ["Our DFT code, r²SCAN single point with Bader charges (8 atoms, 768 k-points, spin-polarised): 70 s on 4 vCPUs (AMD EPYC)."]}}